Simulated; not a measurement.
{"formula": "CaCr(PO4)2", "space_group": "C2/m", "property": "electronic permittivity and Born charges", "method": {"name": "HSE06 perturbation theory, with the ions held, on the structure from r²SCAN+U (U = 1 eV on Cr), in its magnetic order", "program": "dft", "known_error": "In our tests of HSE06 on 15 magnetic insulators, beside four in which it gave no value or didn't finish, the electronic permittivity was typically 6% from the measured one, and no crystal's mean error was much over 10%, except in two compounds of Eu, whose values were 20 and 51% too high."}, "notes": ["The indices and the reflectance, at normal incidence, hold well below the gap and above the vibrations, and the polarisability is by Clausius and Mossotti's relation. A single permittivity is a mean over directions, and the single index and the reflectance follow from the mean electronic permittivity. The principal indices are listed lowest first, and the birefringence is their spread.", "Tensors have x along a and y in the plane of a and b, and a Born tensor is that of the atom at its site's listed position, with a row for each direction of the field. An element's sites are numbered in the structure's order.", "The structure's stability wasn't tested in HSE06.", "The remaining notes are on the crystal's structure and ground state.", "r²SCAN+U can choose the wrong magnetic order, or give one to a crystal that really has none."], "caution": "Some of these results are doubtful; see the notes after them.", "values": {"electronic_permittivity": 3.8, "refractive_index": 1.95, "principal_refractive_indices": [1.792, 1.884, 2.154], "birefringence": 0.362, "reflectance_below_the_gap": 0.104, "electronic_polarisability_Å3_per_formula_unit": 16.2, "electronic_permittivity_tensor": [[4.61, 0, 0.2], [0, 3.55, 0], [0.2, 0, 3.24]], "born_charges_e": [{"site": "Ca", "mean": 2.6, "tensor": [[2.37, 0, 0.28], [0, 2.2, 0], [-0.37, 0, 3.24]]}, {"site": "Cr", "mean": 4.97, "tensor": [[6.49, 0, -1.13], [0, 4.93, 0], [0.85, 0, 3.48]]}, {"site": "P", "mean": 4.45, "tensor": [[5.0, 0, 1.91], [0, 4.76, 0], [-0.35, 0, 3.61]]}, {"site": "O1", "mean": -2.23, "tensor": [[-4.1, 0, -1.88], [0, -1.11, 0], [-0.93, 0, -1.47]]}, {"site": "O2", "mean": -1.79, "tensor": [[-1.79, 0, 0.03], [0, -1.4, 0], [0.62, 0, -2.16]]}, {"site": "O3", "mean": -2.11, "tensor": [[-1.77, -1.17, 0.18], [-0.92, -2.91, 0.76], [0.22, 0.55, -1.67]]}]}, "structure": {"cell": {"a": 7.754, "b": 5.186, "c": 6.99, "beta": 93.07}, "sites": [["Ca", "2a", 0, 0, 0], ["Cr", "2c", 0, 0, 0.5], ["P", "4i", 0.3665, 0, 0.7227], ["O", "4i", 0.2345, 0, 0.5476], ["O", "4i", 0.292, 0, 0.9164], ["O", "8j", 0.0221, 0.2539, 0.2971]], "relaxed_in": "r²SCAN+U (U = 1 eV on Cr)", "starting_structure": "a calculated one from the Alexandria database"}, "ground_state": {"method": "r²SCAN+U", "program": "dft", "energy_above_hull_meV_per_atom": 13, "magnetic_order": "ferromagnetic", "kind_of_order_is_decided_in_this_method": false}, "notes_on_the_results": {"notes": ["Where the gap without exact exchange is narrow or closed, as it is here, HSE06's electronic permittivity can be far off.", "The remaining notes are on the crystal's structure and ground state.", "The magnetic order is undecided, since the lowest states are too close to rank with confidence.", "The gap depends on the order: in r²SCAN+U and on the same k-points, another state, with opposed spins and no net moment, has a gap that is 0.29 eV wider.", "In our tests on oxides of tetravalent or pentavalent Cr, so narrow a gap in r²SCAN with a U was typically a quarter of HSE06's. So it may be several times too narrow, though the only one that we could set against measurement was too wide."]}, "run_times": {"this_property": ["HSE06 single point (12 atoms, 64 k-points, spin-polarised): 1.8 min on 16 vCPUs (AMD EPYC).", "HSE06 DFPT permittivity and Born charges with their ground state (12 atoms, 64 k-points, further k-points of its own for the field's response, spin-polarised): 4.2 min on 32 vCPUs (AMD EPYC).", "Together these used 2.7 vCPU-hours."]}}